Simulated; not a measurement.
{"formula": "AgCu2NbSe4", "space_group": "P-42m", "property": "spin–orbit splittings at the band edges", "method": {"name": "r²SCAN with spin–orbit coupling", "program": "dft", "known_error": "In our tests on 11 semiconductors with no atom heavier than tellurium, r²SCAN's split-off energies were typically 5% under the measured ones (in Carrier and Wei, arXiv:cond-mat/0403409), while its gaps are usually too narrow, and its spin splittings have had only one test against measurement (Sakano et al., arXiv:1205.3005)."}, "notes": ["The bands, and so the gap, were made self-consistent with spin–orbit coupling, with no atom moved.", "The remaining notes are on the crystal's structure and ground state.", "r²SCAN+rVV10 puts Cu's and Ag's filled d levels too high, so such a compound's gap is typically 0.6 to 1.1 eV too narrow, and can close."], "structure": {"cell": {"a": 5.649, "c": 6.034}, "sites": [["Ag", "1a", 0, 0, 0], ["Cu", "2f", 0.5, 0, 0.5], ["Nb", "1c", 0, 0, 0.5], ["Se", "4n", 0.2566, 0.2566, 0.274]], "relaxed_in": "r²SCAN+rVV10", "starting_structure": "a calculated one, made by putting other elements into a structure from the Materials Project or the Crystallography Open Database and relaxing it with the learned potential PET-OMat"}, "values": {"r²SCAN_gap_without_the_coupling_eV": 1.42, "r²SCAN_gap_with_the_coupling_eV": 1.39, "valence_top_at": "A", "conduction_bottom_at": "Z", "valence_spin_splitting_meV": 0, "valence_spin_splitting_coefficient_α_eV_Å": "under 0.05", "conduction_spin_splitting_meV": 0, "conduction_spin_splitting_coefficient_α_eV_Å": 0.08}, "ground_state": {"method": "r²SCAN+rVV10", "program": "dft", "energy_above_hull_meV_per_atom": 0, "magnetic_order": "none"}, "notes_on_the_results": {"notes": ["Without the coupling, the valence edge at A has three levels within 199 meV. With it, the second pair of levels there lies 34 meV lower than the first, and the third 222 meV lower. The closest fit to one threefold level has a split-off energy of 57 meV. That doesn't count as a value, since unrelated levels can fit an energy so far under their spread by chance.", "Without the coupling, the conduction edge isn't a threefold level that lies clear of the other bands, so it gets no split-off energy.", "Spins at the valence edge: the band's two branches lie within 1 meV of each other. Near A they have no splitting that is linear in k, or one with a coefficient under 0.05 eV Å. The fit gives about 0.040, which is too small to be resolved here.", "Spins at the conduction edge: the band's two branches lie within 1 meV of each other. Near Z they part by 2αk, with a linear coefficient α of 0.08 eV Å across [0 0 1] and next to nothing along it. The spins turn the opposite way to k as k goes round the point, in Dresselhaus's pattern. Their component along any one axis makes up at most 50% of their squared length, with each direction of k weighted by its splitting squared. Rashba's pattern makes up 0% of the spins' squared length, with the same weights."]}, "run_times": {"this_property": ["r²SCAN single point, 2 runs (8 atoms): 7 s (48 k-points) and 19 s (192 k-points) on 4 vCPUs (AMD EPYC).", "r²SCAN single point with band energies, 2 runs (8 atoms, 48 k-points): 14 s (bands at 20 k-points) and 38 s (bands at 41 k-points) on 4 vCPUs.", "r²SCAN+SOC single point with band energies (8 atoms, 48 k-points, with a search for the band edges over many further k-points): 31 s on 16 vCPUs (AMD EPYC).", "Together these used 13 vCPU-minutes."]}}